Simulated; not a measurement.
{"formula": "Ca3Au2Ga9", "space_group": "Immm", "property": "Mössbauer parameters", "of": {"nucleus": "197Au"}, "method": {"name": "r²SCAN", "program": "dft", "known_error": "Those of linear gold(I) were 11 to 38% too small, and those of square-planar gold(III) up to 1.9 mm/s off, most of all where the measured one is near zero."}, "notes": ["Spin–orbit coupling is left out, which can move the gradients at and beside Au. In our tests it moved some heavy elements' by next to nothing, and Bi's in Bi₂Se₃ by over half.", "The line was fitted to shifts from −1.47 to +2.45 mm/s, so one outside that range may be further off."], "values": {"sites": {"Au": {"isomer_shift_mm_per_s": null, "quadrupole_splitting_mm_per_s": -0.77, "Vzz_1e21_V_per_m2": -7.02, "asymmetry": 0.46, "Vzz_axis": "along c"}}}, "structure": {"cell": {"a": 4.326, "b": 9.719, "c": 12.741}, "sites": [["Ca", "2a", 0, 0, 0], ["Ca", "4i", 0, 0, 0.3052], ["Au", "4h", 0, 0.1964, 0.5], ["Ga", "2d", 0.5, 0, 0.5], ["Ga", "8l", 0, 0.2785, 0.1436], ["Ga", "8l", 0, 0.3699, 0.3395]], "relaxed_in": "r²SCAN", "starting_structure": "a calculated one from the Alexandria database"}, "ground_state": {"method": "r²SCAN", "program": "dft", "energy_above_hull_meV_per_atom": 43, "magnetic_order": "none"}, "notes_on_the_results": {"notes": ["The parameters are for atoms at rest. Velocities are for the γ ray of 77.3 keV. The splitting has the sign of eQVzz, for the ground level's tabulated quadrupole moment Q of +547 mb (Stone, IAEA, INDC(NDS)-0833, 2021).", "At Au the isomer shift comes out as +2.55 mm/s.", "By Löwdin's projections in the DFT code, Au's d orbitals hold 9.58 electrons, and dxy + dx²−y² − (dxz + dyz)/2 − dz² is +0.02, with z along the axis of Vzz. These counts move charge from anions to cations, so they compare only between sites with like neighbours, and to about 0.03 electron. A positive imbalance makes Vzz more positive, but uneven p orbitals, which aren't counted, often outweigh it.", "The isomer shift is against a source in Pt, from the density at the nucleus by a straight line that is fitted to the measured shifts of 12 sites. It misses those by nearly a fifth of their range, so the shift isn't given as a value."]}, "run_times": {"this_property": ["r²SCAN single point with electric field gradients (14 atoms, 675 k-points): 51 s on 4 vCPUs (Intel Xeon).", "r²SCAN single point with electric field gradients on a coarser k-mesh as a check (14 atoms, 324 k-points): 38 s on 4 vCPUs (Intel Xeon).", "r²SCAN single point (14 atoms, 324 k-points): 21 s on 16 vCPUs (Intel Xeon).", "Together these used 12 vCPU-minutes."]}}